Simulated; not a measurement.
{"formula": "Pd14AgGe", "space_group": "Amm2", "property": "electric field gradients and quadrupole couplings", "method": {"name": "r²SCAN", "program": "our DFT code", "known_error": "In our tests on 74 crystals, none a known magnet or with a U, 83 quadrupole couplings lay typically 10% from the measured ones, but small ones can be far off, and in four salts with nearly degenerate d orbitals Fe's Mössbauer splittings were mostly 1.6 to 3 times too large."}, "notes": ["The gradients are for atoms at rest. Vzz is the tensor's principal value of largest size. A coupling is the size of eQVzz/h, for the isotope's tabulated quadrupole moment Q (Stone, IAEA, INDC(NDS)-0833, 2021). A site's number counts its element's sites in the structure's order.", "The gradients are those of the magnetic state, whose order, uneven filling of the orbitals or slight distortion can give a site a gradient or an asymmetry that the structure's symmetry forbids. Where it makes a site's atoms differ, the largest is given. An NQR line leaves out the hyperfine field of that order, which would split it."], "caution": "Some of these results are doubtful; see the notes after them.", "structure": {"cell": {"a": 9.052, "b": 5.597, "c": 9.503}, "sites": [["Pd", "2a", 0, 0, 0], ["Pd", "2a", 0, 0, 0.4995], ["Pd", "4c", 0.2465, 0, 0.1703], ["Pd", "4c", 0.2526, 0, 0.6705], ["Pd", "4d", 0, 0.2488, 0.7505], ["Pd", "4e", 0.5, 0.2493, 0.0931], ["Pd", "8f", 0.2542, 0.2456, 0.9194], ["Ag", "2b", 0.5, 0, 0.3408], ["Ge", "2b", 0.5, 0, 0.8453]], "relaxed_in": "r²SCAN", "starting_structure": "a calculated one from the Alexandria database"}, "values": {"sites": {"Pd1": {"Vzz_1e21_V_per_m2": 1.5, "asymmetry": 0.94, "isotope": "105Pd", "quadrupole_coupling_size_MHz": 23.9, "highest_NQR_line_MHz": 6.39}, "Pd2": {"Vzz_1e21_V_per_m2": 0.9, "asymmetry": 0.88, "isotope": "105Pd", "quadrupole_coupling_size_MHz": 14.4, "highest_NQR_line_MHz": 3.89}, "Pd3": {"Vzz_1e21_V_per_m2": -1.35, "asymmetry": 0.26, "isotope": "105Pd", "quadrupole_coupling_size_MHz": 21.6, "highest_NQR_line_MHz": 6.4}, "Pd4": {"Vzz_1e21_V_per_m2": 1.05, "asymmetry": 0.53, "isotope": "105Pd", "quadrupole_coupling_size_MHz": 16.7, "highest_NQR_line_MHz": 4.78}, "Pd5": {"Vzz_1e21_V_per_m2": -0.81, "asymmetry": 0.77, "isotope": "105Pd", "quadrupole_coupling_size_MHz": 12.9, "highest_NQR_line_MHz": 3.55}, "Pd6": {"Vzz_1e21_V_per_m2": 4.64, "asymmetry": 0.29, "isotope": "105Pd", "quadrupole_coupling_size_MHz": 74.0, "highest_NQR_line_MHz": 21.9}, "Pd7": {"Vzz_1e21_V_per_m2": 1.93, "asymmetry": 0.82, "isotope": "105Pd", "quadrupole_coupling_size_MHz": 30.9, "highest_NQR_line_MHz": 8.41}, "Ag": {"Vzz_1e21_V_per_m2": 5.29, "asymmetry": 0.05}, "Ge": {"Vzz_1e21_V_per_m2": 2.7, "asymmetry": 1.0, "isotope": "73Ge", "quadrupole_coupling_size_MHz": 12.8, "highest_NQR_line_MHz": 1.95}}}, "ground_state": {"method": "r²SCAN", "program": "our DFT code", "energy_above_hull_meV_per_atom": 56, "magnetic_order": "ferromagnetic", "kind_of_order_is_decided_in_this_method": false}, "notes_on_the_results": {"notes": ["By Löwdin's projections, Ge's p orbital along the axis of Vzz holds 0.88 electrons, and the two across it 0.89 each on average. These counts move charge from anions to cations, so they compare only between sites with like neighbours, and to about 0.03 electron. In our tests an imbalance of under 0.2 electron followed the gradient poorly.", "The gradient at Pd1, Pd2, Pd3, Pd4, Pd5, Pd6 and Pd7 is what is left of large parts that cancel. In our repeats of gradients over 0.3 × 10²¹ V/m² that passed our other checks, our DFT code's and VASP's sizes differed by over a quarter at 3 of 36 sites of Pd and 12 of 55 of Pt.", "At Pd1, Pd2, Pd3, Pd4, Pd5, Pd6, Pd7 and Ag, a coarser mesh of k-points may change the gradient by up to a quarter, or by 0.04 × 10²¹ V/m² where it is small.", "Where the asymmetry is near 1, Vzz's sign and axis say little.", "The remaining notes are on the crystal's structure and ground state.", "The magnetic order is undecided, since the lowest states are too close to rank with confidence. DFT often gives a metal weak moments that the real one lacks, so this one's may not be real."]}, "run_times": {"this_property": ["Our DFT code, r²SCAN single point with electric field gradients, 2 runs (16 atoms, spin-polarised): 1.8 min (360 k-points) and 5.4 min (864 k-points) on 16 vCPUs (Intel Xeon).", "Our DFT code, r²SCAN single point (16 atoms, 960 k-points, spin-polarised): 7.4 min on 16 vCPUs (Intel Xeon).", "Together these used 3.9 vCPU-hours."]}}